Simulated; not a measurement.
{"formula": "Fe6IrPt5", "space_group": "Immm", "property": "electric field gradients and quadrupole couplings", "method": {"name": "r²SCAN", "program": "dft", "known_error": "These runs use the DFT code's usual PAW data, as the ground state did."}, "notes": ["The gradients are for atoms at rest. Vzz is the tensor's principal value of largest size. A coupling is the size of eQVzz/h, for the isotope's tabulated quadrupole moment Q (Stone, IAEA, INDC(NDS)-0833, 2021). A site's number counts its element's sites in the structure's order.", "Spin–orbit coupling is left out, which can move the gradients at and beside Ir and Pt. In our tests it moved some heavy elements' by next to nothing, and Bi's in Bi₂Se₃ by over half.", "The gradients are those of the magnetic state, whose order, uneven filling of the orbitals or slight distortion can give a site a gradient or an asymmetry that the structure's symmetry forbids. Where it makes a site's atoms differ, the largest is given. An NQR line leaves out the hyperfine field of that order, which would split it.", "The remaining notes are on the crystal's structure and ground state.", "r²SCAN puts the magnetic metals Cr, Fe and Co too low in energy beside many of their compounds, so one that has been made can seem unstable, most of all where that element is among its competing phases.", "r²SCAN can give a metal moments that are too large, or that the real one lacks, and can choose the wrong order."], "structure": {"cell": {"a": 3.927, "b": 7.166, "c": 11.784}, "sites": [["Fe", "4g", 0, 0.2451, 0], ["Fe", "8l", 0, 0.2524, 0.3346], ["Ir", "2b", 0, 0.5, 0.5], ["Pt", "2c", 0.5, 0.5, 0], ["Pt", "4i", 0, 0, 0.167], ["Pt", "4j", 0.5, 0, 0.3339]], "relaxed_in": "r²SCAN", "starting_structure": "a calculated one from the Alexandria database"}, "values": {"sites": {"Fe1": {"Vzz_1e21_V_per_m2": -0.72, "asymmetry": 0.78}, "Fe2": {"Vzz_1e21_V_per_m2": 1.32, "asymmetry": 0.55}, "Ir": {"Vzz_1e21_V_per_m2": 2.77, "asymmetry": 0.28, "Vzz_axis": "along b", "isotope": "191Ir", "quadrupole_coupling_size_MHz": 54.7, "highest_NQR_line_MHz": 27.7}, "Pt1": {"Vzz_1e21_V_per_m2": 4.08, "asymmetry": 0.09}, "Pt2": {"Vzz_1e21_V_per_m2": 3.91, "asymmetry": 0.01}, "Pt3": {"Vzz_1e21_V_per_m2": 3.26, "asymmetry": 0.26}}}, "ground_state": {"method": "r²SCAN", "program": "dft", "energy_above_hull_meV_per_atom": 13, "magnetic_order": "antiferromagnetic"}, "notes_on_the_results": {"notes": ["By Löwdin's projections in the DFT code, Ir's d orbitals hold 8.15 electrons, and dxy + dx²−y² − (dxz + dyz)/2 − dz² is −0.07, with z along the axis of Vzz. These counts move charge from anions to cations, so they compare only between sites with like neighbours, and to about 0.03 electron. A positive imbalance makes Vzz more positive, but uneven p orbitals, which aren't counted, often outweigh it.", "The gradient at Pt1, Pt2 and Pt3 is what is left of large parts that cancel.", "The gradient at Ir is less sure than the known error says.", "At Fe1, Fe2, Pt1, Pt2 and Pt3, a coarser mesh of k-points may change the gradient by up to a quarter, or by 0.04 × 10²¹ V/m² where it is small.", "We haven't compared a gradient at Pt1, Pt2 and Pt3 with measurement, so the known error doesn't cover it."]}, "run_times": {"this_property": ["r²SCAN single point with electric field gradients (12 atoms, 1,152 k-points, spin-polarised): 3.2 min on 16 vCPUs (Intel Xeon).", "r²SCAN single point with electric field gradients on a coarser k-mesh as a check (12 atoms, 540 k-points, spin-polarised): 5.9 min on 4 vCPUs (Intel Xeon).", "r²SCAN single point (12 atoms, 640 k-points, spin-polarised): 87 s on 16 vCPUs (AMD EPYC).", "Together these used 98 vCPU-minutes."]}}